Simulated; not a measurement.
{"formula": "Sr4SnTe5", "space_group": "I4", "property": "spin–orbit splittings at the band edges", "method": {"name": "r²SCAN with spin–orbit coupling", "program": "dft", "known_error": "In our tests on 11 semiconductors with no atom heavier than tellurium, r²SCAN's split-off energies were typically 5% under the measured ones (in Carrier and Wei, arXiv:cond-mat/0403409), while its gaps are usually too narrow, and its spin splittings have had only one test against measurement (Sakano et al., arXiv:1205.3005)."}, "notes": ["The bands, and so the gap, were made self-consistent with spin–orbit coupling, with no atom moved.", "Coordinates of k are in the reciprocal axes of the conventional cell.", "The remaining notes are on the crystal's structure and ground state.", "The gap in r²SCAN+rVV10 is typically 20 to 30% too narrow, by our tests."], "values": {"r²SCAN_gap_without_the_coupling_eV": 1.94, "r²SCAN_gap_with_the_coupling_eV": 1.88, "valence_top_at": "zone-boundary point k = (0.5, 0.5, 0.5)", "conduction_bottom_at": "near k = (0.01, 0, 0.51)", "valence_spin_splitting_meV": 0, "conduction_spin_splitting_meV": 13}, "structure": {"cell": {"a": 10.467, "c": 6.631}, "sites": [["Sr", "8c", 0.0996, 0.3, 0], ["Sn", "2a", 0, 0, 0.4781], ["Te", "2a", 0, 0, 0.0229], ["Te", "8c", 0.0982, 0.2948, 0.4993]], "relaxed_in": "r²SCAN+rVV10", "starting_structure": "a guess, made by putting other elements into a known structure and scaling its cell"}, "ground_state": {"method": "r²SCAN+rVV10", "program": "dft", "energy_above_hull_meV_per_atom": 23, "magnetic_order": "none"}, "notes_on_the_results": {"notes": ["Without the coupling, neither edge is a threefold level that lies clear of the other bands, so no split-off energy is given.", "Spins at the valence edge: the band's two branches lie within 1 meV of each other. The edge is a valley away from the k-points at which time reversal makes them meet, so it has no linear coefficient. Of such points the band comes nearest to the edge at the zone-boundary point k = (0.5, 0, 0.5), 28 meV lower, near which its branches part by 2αk, with α of 0.09 eV Å roughly along [1 0 3], under 0.05 roughly along [3 −1 −3], and next to nothing at right angles to both.", "Spins at the conduction edge: the band's two branches lie 13 meV apart, with their spins along [0 0 1]. The edge is a valley away from the k-points at which time reversal makes them meet, so it has no linear coefficient."]}, "run_times": {"this_property": ["r²SCAN single point, 2 runs (10 atoms): 9 s (32 k-points) and 15 s (108 k-points) on 4 vCPUs (AMD EPYC).", "r²SCAN single point with band energies, 3 runs (10 atoms, 32 k-points): from 12 s (bands at 15 k-points) to 25 s (bands at 45 k-points) on 4 vCPUs (AMD EPYC), summing to 57 s.", "r²SCAN+SOC single point with band energies (10 atoms, 32 k-points, with a search for the band edges over many further k-points): 40 s on 16 vCPUs (AMD EPYC).", "Together these used 16 vCPU-minutes."]}}